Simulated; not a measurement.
{"formula": "La3Y2TaN6", "space_group": "C2/m", "property": "orbital make-up of the electronic states", "method": {"name": "r²SCAN, with Löwdin's projections of the states", "program": "our DFT code", "known_error": "In our tests on 61 crystals, our DFT code and VASP agreed within 0.05 eV on a centre and 1 point on a share nine times in ten, but another choice of orbitals often changes a share by 10 to 60% of itself, and typically moves a centre by 0.1 eV, or by 0.3 for an early metal's d and 0.7 for a metal's p."}, "notes": ["Our DFT code projects the states on free atoms' orbitals, made orthogonal by Löwdin's method, and our own script averages over energy, so counts and shares are approximate.", "A shell's centre is the mean energy of the middle 80% of its filled states, over all its element's atoms, and its marks are the means around their 10% and 90% points. Its count includes its share of the bonds, so a formally empty shell has one too.", "What a shell has below the lowest energy that is counted, as in the 2s bands of N, O and F, is left out, so its count can be short.", "Energies are from the Fermi level, and states are counted down to −12 eV. A shell may have gaps between its marks, so its centre is a mean and needn't be a level. Weight in a distant band can pull a mark far out, and the centre too.", "Densities of states are of both spins, and are converged to about 5%, except beside narrow peaks and in dips. Those at the Fermi level are averaged over about 0.1 eV, so beside a steep edge they take in its tail.", "The rest of the states lies in shells that aren't named, such as most elements' outer s, or in no orbital, as between the atoms. Most metals' empty p shells aren't projected on, so their neighbours' counts and shares take in part of that weight.", "The d shells of La and Y are wide enough to take in part of the neighbours' states, so their weight in the filled states and at the Fermi level can be too high.", "The f shell of La is empty in the free atom, so its count is mixed in from other states, and its weight in the filled states and at the Fermi level depends much on the projection.", "These states are calculated without spin–orbit coupling, which would split Ta 5d."], "structure": {"cell": {"a": 6.005, "b": 10.398, "c": 6.184, "beta": 108.72}, "sites": [["La", "2a", 0, 0, 0], ["La", "4g", 0, 0.3326, 0], ["Y", "4h", 0, 0.1668, 0.5], ["Ta", "2d", 0, 0.5, 0.5], ["N", "4i", 0.2689, 0, 0.7171], ["N", "8j", 0.2213, 0.3491, 0.7102]], "relaxed_in": "r²SCAN", "starting_structure": "a calculated one from the Alexandria database"}, "values": {"filled_shells": {"La 5d": {"electrons_per_atom": 1.6, "centre_eV": -3.03, "lower_mark_eV": -4.9, "upper_mark_eV": -0.5}, "La 4f": {"electrons_per_atom": 0.2, "centre_eV": -2.62, "lower_mark_eV": -4.5, "upper_mark_eV": -0.6}, "Y 4d": {"electrons_per_atom": 1.4, "centre_eV": -3.29, "lower_mark_eV": -4.8, "upper_mark_eV": -1.1}, "Ta 5d": {"electrons_per_atom": 2.7, "centre_eV": -4.17, "lower_mark_eV": -4.9, "upper_mark_eV": -2.5}, "N 2p": {"electrons_per_atom": 4.0, "centre_eV": -3.37, "lower_mark_eV": -4.8, "upper_mark_eV": -2.2}}, "states_at_the_fermi_level_per_eV_per_atom": 0.23, "mean_states_per_eV_per_atom_in_ranges_from_the_fermi_level": {"−1.5 to 0 eV": 0.11, "−0.3 to 0 eV": 0.2, "0 to 0.3 eV": 0.27, "0 to 1.5 eV": 0.34}, "shares_at_the_fermi_level_percent": {"La 5d": 50, "Y 4d": 17, "N 2p": 16, "La 4f": 8, "Ta 5d": 7, "the rest": 3}, "states_at_the_fermi_level_per_eV_per_atom_of_its_element": {"La 5d": 0.46, "La 4f": 0.073, "Y 4d": 0.23, "Ta 5d": 0.19, "N 2p": 0.073}}, "ground_state": {"method": "r²SCAN", "program": "our DFT code", "energy_above_hull_meV_per_atom": 48, "magnetic_order": "none"}, "notes_on_the_results": {"notes": ["Within 1.5 eV of the Fermi level the density of states, per eV and atom and averaged over about 0.1 eV, is highest (0.47) at the upper end of that range. Unaveraged, it is under 0.002, as in a gap or a very light band, from about −1.73 to −1.48 eV."]}, "run_times": {"this_property": ["Our DFT code, r²SCAN single point with density of states (12 atoms, 294 k-points, 1,859-point k-mesh for the density of states): 57 s on 16 vCPUs (AMD EPYC)."]}}